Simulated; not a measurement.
{"formula": "Ba2CuRhO6", "space_group": "C2/m", "property": "band gap", "method": {"name": "HSE06, without phonons or spin–orbit coupling", "program": "dft", "known_error": "In our tests on 44 magnetic insulators of 3d metals, HSE06 missed the measured gap, mostly an edge of absorption, by 0.7 eV on average, and was usually too wide."}, "notes": ["Coordinates of k are in the reciprocal axes of the conventional cell.", "The remaining notes are on the crystal's structure and ground state.", "Without a U, r²SCAN can turn an insulating oxide or halide with moments into a metal.", "r²SCAN can give a metal moments that are too large, or that the real one lacks, and can choose the wrong order."], "caution": "Some of these results are doubtful; see the notes after them.", "structure": {"cell": {"a": 9.92, "b": 5.727, "c": 9.987, "beta": 109.16}, "sites": [["Ba", "4i", 0.124, 0, 0.3798], ["Ba", "4i", 0.2906, 0, 0.8612], ["Cu", "4i", 0.4058, 0, 0.2239], ["Rh", "2a", 0, 0, 0], ["Rh", "2d", 0, 0.5, 0.5], ["O", "4i", 0.1935, 0, 0.1365], ["O", "4i", 0.3938, 0, 0.6357], ["O", "8j", 0.0572, 0.2422, 0.8912], ["O", "8j", 0.121, 0.2686, 0.6245]], "relaxed_in": "r²SCAN", "starting_structure": "a calculated one from the Alexandria database"}, "values": {"band_gap_eV": 0.25, "gap_type": "direct", "valence_top_at": "zone-boundary point k = (1, 0, −0.5)", "conduction_bottom_at": "zone-boundary point k = (1, 0, −0.5)", "least_direct_gap_eV": 0.25}, "ground_state": {"method": "r²SCAN", "program": "dft", "energy_above_hull_meV_per_atom": 32, "band_gap_eV": 0.0, "magnetic_order": "ferromagnetic", "kind_of_order_is_decided_in_this_method": false}, "notes_on_the_results": {"notes": ["Both edges belong to the minority spin.", "HSE06 can hold up moments and open a false gap in a compound of a 4d or 5d metal that is really a metal, as many ruthenates and molybdates are.", "The remaining notes are on the crystal's structure and ground state.", "The crystal's relaxation began in space group R-3m with 20 atoms in the primitive cell, and didn't keep that symmetry.", "The magnetic order is undecided, since the lowest states are too close to rank with confidence.", "The ground state leaves out spin–orbit coupling, which is strong on Rh, and can change or remove the moments, and with them the order and any gap."]}, "run_times": {"this_property": ["HSE06 single point with band energies, 3 runs (20 atoms, 64 k-points, spin-polarised): from 2.0 min to 5.3 min (both of those: bands at 14 k-points) on 16 vCPUs, summing to 11 min.", "PBEsol+U single point, 6 runs (20 atoms, 15 k-points, spin-polarised): 14 to 37 s each on 4 vCPUs (Intel Xeon), summing to 2.5 min.", "PBEsol+U search for the lowest filling of the orbitals (20 atoms, 15 k-points, spin-polarised, light settings): 4.4 min on 4 vCPUs (Intel Xeon).", "Together these used 3.4 vCPU-hours."]}}